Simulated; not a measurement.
{"property": "adsorption energy", "adsorbate": "TiCl4", "adsorbate_name": "titanium tetrachloride", "adsorbate_formula": "Cl4Ti", "surface": "bare tetragonal SrTiO₃(001), SrO-ended", "series": ["Adsorption of the compounds MCl4 on bare tetragonal SrTiO₃(001), SrO-ended, changing the central atom M", "Adsorption of TiCl4 on bare TiO₂ and SrTiO₃, changing the form and face"], "definition": "The energy of the slab with one adsorbate, less those of the relaxed clean slab and the free adsorbate, so that a negative one means binding. It has no zero-point, thermal or spin–orbit term.", "method": "Plane-wave PAW DFT, with a dipole correction and Gaussian smearing of 0.01 eV, extrapolated to none. r²SCAN+rVV10 relaxed the slabs at a cutoff of 570 eV with a shifted 2×2 mesh. rev-vdW-DF2, RPBE-D3, HSE06-D3 and ωB97M-V are self-consistent single points on those structures, at 510 eV (570 for ωB97M-V). D3 is the dftd3 library's, with zero damping for RPBE and Becke–Johnson damping for HSE06. The free adsorbate is in a box, at Γ. The DFT code's cutoffs are the middle of a smooth edge, and its single points have its search for lower electronic states. The slab's runs have no spin, and that with the adsorbate was tested for a magnetic state.", "slab": "The slab was cut from the bulk crystal, with 5 planes, of which the lowest 2 are held. Its back is bare and relaxed. Its cell has 24 Sr, 56 O and 16 Ti, and one adsorbate on one side, which is 0.83 per nm².", "search": "The learned potential PET-MAD with D3 and another learned potential proposed poses from 208 starts and 48 further moves. DFT took a few steps in 10 trials, and went on to relax 2. The search was for the whole molecule, and didn't look for its reactions, whose products may lie much lower. Starts were put in contact, so a barrier may lie between the gas and a structure here.", "known_errors": "Against 25 measured energies of small molecules on bare MgO, TiO₂ and ZnO, r²SCAN+rVV10 passed our check. It missed them by 0.12 eV on average (20% of their mean), always binding too strongly, and changes between like cases by 0.08 eV (23%). The other methods' errors in the energies were 9% in rev-vdW-DF2, 17% in RPBE-D3, 24% in HSE06-D3 and 19% in ωB97M-V. None of those adsorbates had Cl or Ti, so this case counts as unchecked. In 76 adsorptions of molecules on silicon and, less often, its oxide and nitride, mostly weak ones, the mean differences from our values corrected to CCSD(T) were 8% (0.05 eV) for r²SCAN+rVV10, 10% for rev-vdW-DF2, 12% for ωB97M-V, 15% for RPBE-D3 and 17% for HSE06-D3. In 70 random cases, two searches that were at least as thorough as this one differed by over 0.05 eV in five (by up to 1.2 eV, or about 50%), and in a sixth only one of them found a minimum with the molecule whole. So a lower structure is missed in a few per cent or more. In 25 cases, 1.3 to 2 times the area moved the energy by 0.02 eV on average (1%), and 0.19 at most. In 27 cases on nine crystalline faces, a slab half as thick again moved it by 0.01 eV on average (1%) and 0.08 at most, but on rutile TiO₂(110) the thickness moved it by up to 0.3 eV (12%).", "notes": ["This slab is the plain cut of the crystal's low-temperature form, and leaves out any reconstruction of the real face."], "adsorption_energy_eV": {"r²SCAN+rVV10": -4.5, "rev-vdW-DF2": -4.09, "RPBE-D3": -4.27, "HSE06-D3": -5.03, "ωB97M-V": -4.75}, "agreement": "The 5 functionals agree on the sign. They span 0.94 eV, or 21% of r²SCAN+rVV10's value.", "in_r²SCAN+rVV10": {"geometry": {"about": "A bond here is a distance within 0.4 Å of the sum of two covalent radii, or 0.3 Å with H.", "binding": "Its Ti is bonded to 1 O of the surface; 4 of its Cl are each bonded to 1 Sr of the surface. Within the slab 1 Ti–O bond opened.", "bonds_to_the_surface": {"adsorbate Ti (which had bonds to 4 Cl) to surface O (which had bonds to 4 Sr and 1 Ti)": {"ang": [1.7], "bond_index_ICOBI": [1.62]}, "adsorbate Cl (which had bonds to 1 Ti) to surface Sr (which had bonds to 8 O)": {"ang": [2.94, 2.94, 2.94, 2.94], "bond_index_ICOBI": [0.12, 0.12, 0.12, 0.12]}}, "height_of_its_lowest_Ti_over_the_outermost_O_and_Sr_ang": 2.34, "its_most_changed_bonds_free_and_adsorbed_ang": {"Ti–Cl": [[2.172, 2.354], [2.172, 2.354], [2.172, 2.354], [2.172, 2.353]]}, "largest_move_in_the_slab_but_for_H_ang": {"O": 0.61}, "shortest_distance_to_its_periodic_images_ang": 6.4}, "parts_of_the_energy_eV": {"straining_the_slab": 1.7, "straining_the_adsorbate": 2.94, "between_its_periodic_images_without_the_slab": 0.0, "joining_the_two_in_those_shapes": -9.14}, "rVV10's_term_within_the_whole_eV": -0.38, "bader_charges_e": {"net_on_the_adsorbate's_atoms": -0.6, "at_its_closest_bonds_before_and_after": {"adsorbate Ti (which had bonds to 4 Cl)": [2.03, 2.1], "surface O (which had bonds to 4 Sr and 1 Ti)": [-1.39, -1.13], "adsorbate Cl (which had bonds to 1 Ti)": [-0.51, -0.68], "surface Sr (which had bonds to 8 O)": [1.61, 1.62]}}, "dipole_of_the_free_adsorbate_debye": 0.0, "shift_of_the_vacuum_level_on_adsorption_eV": 2.11, "vibrations": {"about": "Harmonic and unscaled. The slab is fixed but for atoms bonded to the adsorbate (unless 6.5 or more times as heavy as their partner), so some modes are partly the slab's. The zero-point change is with all of it fixed. The adsorbed list has only modes with over 12% of their kinetic energy on the adsorbate, so it may lack the Ti–O stretching against the surface, in which mostly the slab's lighter atom moves. Modes against the surface are rough, and those under 100 cm⁻¹ aren't listed.", "free_per_cm": [505, 502, 502, 384, 133, 133, 133, 113, 113], "adsorbed_per_cm": [866, 380, 380, 333, 276, 276, 244, 208, 193, 180, 180, 179, 167, 145, 145, 108, 103, 103], "change_of_zero_point_energy_on_adsorption_eV": 0.03}, "structure": {"about": "In Å, from the slab's nearest atom, with z along the outward normal.", "cell_ang": [[11.005, 0.0, 0.0], [0.0, 11.005, 0.0], [0.0, 0.0, 29.0]], "adsorbate": ["Ti 0.00 0.00 1.70", "Cl 2.30 0.04 2.19", "Cl -2.30 -0.04 2.19", "Cl -0.05 2.30 2.19", "Cl 0.04 -2.30 2.19"], "nearest_atoms_of_the_slab": ["O 0.00 0.00 0.00", "Sr -2.87 0.00 -0.70", "Sr -0.01 2.86 -0.70", "Sr 2.86 0.00 -0.70", "Sr 0.00 -2.87 -0.70", "O 2.83 -2.84 -0.63", "O 2.83 2.83 -0.63", "O -2.85 -2.84 -0.63", "O -2.84 2.84 -0.63", "O 5.50 0.00 -0.63", "Ti -0.01 0.00 -2.67"]}}, "orbital_levels_from_the_vacuum_eV": {"about": "A thin slab's edges differ from a thick crystal's, and may be those of either face. An empty level within 1.2 eV of the vacuum is left out.", "r²SCAN+rVV10": {"clean_slab_over_the_whole_zone": {"highest_filled": -4.12, "lowest_empty": -1.72}, "free_adsorbate": {"highest_filled": -8.6, "lowest_empty": -4.53}, "clean_slab_on_the_mesh": {"highest_filled": -4.13, "lowest_empty": -1.39}, "with_the_adsorbate_on_the_mesh": {"highest_filled": -6.2, "lowest_empty": -4.24, "shares_of_those_on_the_adsorbate": [0.0, 0.98]}}, "HSE06": {"clean_slab_over_the_whole_zone": {"highest_filled": -4.76, "lowest_empty": -1.23}, "free_adsorbate": {"highest_filled": -9.23, "lowest_empty": -4.11}, "with_the_adsorbate_on_the_mesh": {"highest_filled": -6.88, "lowest_empty": -3.69, "shares_of_those_on_the_adsorbate": [0.0, 0.98]}}}, "runs_below": "They are those on the slab with its adsorbate, and any that ran out of memory. The references' had like inputs, and are left out with their warnings. The first steps were stopped after six on purpose, which the DFT code can call a failure.", "run_times": ["relaxations with a learned potential, and not DFT (101 atoms): 31 s on one shared H100.", "search for poses with the learned potential PET-MAD-S 1.6.0 and D3 (101 atoms): 1,078 s on 16 vCPUs (Intel Xeon).", "r²SCAN+rVV10 first steps from several poses in the DFT code, 3 runs (101 atoms): 441 to 1,009 s each on 8 vCPUs (AMD EPYC).", "r²SCAN+rVV10 relaxation (101 atoms): 244 s on 8 vCPUs (AMD EPYC).", "r²SCAN+rVV10 forces at displaced structures, for vibrations, in the DFT code (101 atoms): 4,860 s on 8 vCPUs (AMD EPYC).", "r²SCAN+rVV10 single point (101 atoms): 440 s on 16 vCPUs (AMD EPYC).", "rev-vdW-DF2 and RPBE single points (101 atoms): 138 s on 8 vCPUs (AMD EPYC).", "HSE06 single point (101 atoms): 25 s on one H200.", "ωB97M-V single point (101 atoms): 58 s on one H200."]}